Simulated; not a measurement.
{"step": "Ir(hfac)(CO)2* → Ir(CO)2* + hfac*", "covered_by": "Al*, 18 in the cell, or 11.2 a nm²", "abbreviations": {"hfac": "hexafluoroacetylacetonate, C5HO2F6"}, "face": "Ir(111)", "about": "Part of a network of reactions for the thermal atomic layer deposition of Ir on itself. The slab was cut from the crystal at rev-vdW-DF2's lattice (a = 3.859 Å), and is 11.1 Å thick, with its lowest 67% of atoms held. In rev-vdW-DF2's tests of this slab with Cl, CO and an adatom, a finer k-mesh than the energies' moved an energy of adsorption by up to 0.02 eV (1.0%), a wider cell (where the site was the same) by 0.05 eV (2.3%), and more held layers by 0.06 eV (2.9%), where the percentages are of those energies' mean size.", "method": "Plane-wave PAW DFT in our DFT code. rev-vdW-DF2 made the structures and vibrations, from starts that learned potentials proposed, and r²SCAN+rVV10, optB88-vdW and RPBE are single points on those structures. optB88-vdW is close kin to rev-vdW-DF2, so their agreement shows little. RPBE has no dispersion, so it binds large fragments too weakly, to the slab and to each other. A star marks what is adsorbed. Energies are electronic, with no zero-point energy unless they say so. PET-MAD ran with D3 dispersion. The slab is Ir150, with its lowest 100 atoms held, in a cell of 1.61 nm² by 30 Å, with a dipole correction. Its k-mesh is 2×2 shifted for structures and 3×3 shifted for energies, which are extrapolated from a Gaussian smearing of 0.2 eV. Each energy had a search for lower electronic states. rev-vdW-DF2's also tested for a magnet, and the other methods have spin only where it found one. In a bond or a structure the slab's atoms are marked (s) and the layer's (l), and z is from the slab's highest atom under the layer alone. Atoms count as bonded within 1.22 times the sum of their covalent radii plus 0.1 Å, and hollows of different stacking aren't told apart. Wavenumbers are with the slab held still, so by the reduced mass the stretch of a bond to one of its atoms is too low, by up to about half where that atom is much the lighter. The layer is held still too, so the stretch of a heavy atom's bond to one of its light atoms can be several times too low. The layer serves as the surface. Its atoms stay near their places in the lowest arrangement found in which all touch the slab, and none of the slab's moves by over about 1.8 Å. Each energy is taken against that layer alone. Whatever the equation names is added to the whole layer. Whether such a layer would form, or last at a process's temperature, isn't tested here. Each reactant and product is at its lowest found, in a cell of its own with the whole layer.", "the_layer_alone_in_rev-vdW-DF2": {"copies_by_their_bonds": {"Al to 3 Ir": 18}, "contacts_of_bonding_length_between_copies": {"Al–Al": 33}}, "search": "The learned potential PET-MAD began 32 scans, and refined the lowest. DFT tried 2 of its lowest paths, and a lower one may exist. Moves between sites are taken to be faster than the step.", "known_errors": ["Against 15 barriers of small molecules on Ru, Rh, Ir and NiAl, derived from measurements (three are those of functionals that match molecular beams, one of them RPBE), the mean absolute error was 0.41 eV (46% of the mean size) in rev-vdW-DF2, 0.50 (55%) in r²SCAN+rVV10, 0.35 (39%) in optB88-vdW and 0.16 (18%) in RPBE. On average rev-vdW-DF2 put the 7 from the gas 0.56 eV (77%) too low, the 5 splittings on the surface 0.29 eV (31%) too low and the 3 recombinations 0.28 eV (22%) too high. In rev-vdW-DF2, 29 differences between them of over 0.2 eV (0.87 on average) were 58% off, and 86% had the right sign. So rev-vdW-DF2 missed our pass mark (0.2 eV and 25%, with differences under 50% off and 85% right in sign). RPBE met it. Trends between faces are barely tested. No measured case had a halogen, a precursor or a large ligand, or was on Mo or a silicide.", "In all 26 whole reactions that were checked against tabulated enthalpies (of metal halides, carbonyls and RuO₄), all four methods put the way from the gaseous precursor to the film too far uphill, by a mean 1.6 to 1.9 eV a molecule (47% to 57% of the mean size). Their spread doesn't show this error, and how it's shared among the steps is unknown.", "That check is of clean faces. Among spectators only two values were checked, water's binding among O on Ru and CO's barrier to burning among O on Rh (with 0.44 of a layer, against the measured 0.5), and the mean absolute error was 0.18 eV (20% of the mean size) in rev-vdW-DF2, 0.33 (37%) in r²SCAN+rVV10, 0.18 (21%) in optB88-vdW and 0.27 (30%) in RPBE. These are too few for a pass.", "A lower arrangement may exist. A fragment that is no step's reactant has seldom had such a start.", "Of 161 random states and tops on covered faces, a search twice as long from another seed found one lower by over 0.1 eV for 29 (18%), by 1.12 eV at most, and only a higher one for 25. It found one for 1 of the 2 that had none.", "In 14 random cases with no spin in the narrower cells, VASP's r²SCAN+rVV10 gave the saddles' heights over their two ends within 0.008 eV of this program's on average (1.0% of their mean size), and 0.04 eV at worst."], "outcome": "The top is a saddle that was converged on DFT's forces, with a negative curvature along its mode. DFT relaxations from its two sides gave the structures before and after it. Those could stop at 0.05 eV/Å, so either may be a shelf and no true minimum. The saddle's mode hardly changes the reacting Ir–C distance, so it's mainly another motion, such as a turn, a slide or an approach to the slab.", "top_above_the_reactants_eV": {"covered": {"rev-vdW-DF2": 0.19, "r²SCAN+rVV10": 0.2, "optB88-vdW": 0.16, "RPBE": 0.29, "range": "0.13 eV, 62% of their mean size (0.04 eV without RPBE)"}, "clean": {"rev-vdW-DF2": 0.85, "r²SCAN+rVV10": 0.81, "optB88-vdW": 0.87, "RPBE": 0.88}}, "top_above_the_free_molecule_eV": {"covered": {"rev-vdW-DF2": -5.55, "r²SCAN+rVV10": -6.3, "optB88-vdW": -5.8, "RPBE": -3.36, "range": "2.94 eV, 56% of their mean size (0.75 eV without RPBE)", "signs": "agree"}, "clean": {"rev-vdW-DF2": -2.0, "r²SCAN+rVV10": -2.8, "optB88-vdW": -1.97, "RPBE": 0.81}}, "rise_of_the_top_from_the_clean_face_eV": {"rev-vdW-DF2": -3.54, "r²SCAN+rVV10": -3.49, "optB88-vdW": -3.83, "RPBE": -4.17, "range": "0.68 eV, 18% of their mean size (0.34 eV without RPBE)", "signs": "agree"}, "rates": {"about": "By transition-state theory, at kT/h over the highest in free energy of the top and the two sides, with no tunnelling, diffusion or count of equivalent paths. Where two fragments meet, a constant is per site, and is to be multiplied by both coverages. The adsorbate's atoms vibrate harmonically on a rigid slab, with imaginary modes and those under 50 cm⁻¹ raised to that, which understates the entropy of what is loosely bound. They leave out the layer's own vibrations and the entropy of its arrangements. The products apart have no energy here, so no rise to them is counted.", "°C": [200, 300, 400], "forward": {"rev-vdW-DF2_zero_point_change_to_the_top_eV": -0.04, "rev-vdW-DF2_prefactor_over_the_top_at_300_°C_per_s": "3.7e+12", "log10_rate_constant_per_s": {"rev-vdW-DF2": [11.0, 11.3, 11.5], "r²SCAN+rVV10": [10.9, 11.2, 11.5], "optB88-vdW": [11.3, 11.5, 11.7], "RPBE": [9.9, 10.4, 10.8], "range": [1.4, 1.1, 0.9], "range_without_RPBE": [0.4, 0.3, 0.2]}}, "from_the_gas": {"about": "Of an ideal gas that is trapped at every collision, and then either leaves or takes this step, on 15 sites a nm².", "collisions_per_site_and_s_at_10_Pa": [3800.0, 3400.0, 3200.0], "log10_chance_per_collision": {"rev-vdW-DF2": [0.0, 0.0, 0.0], "r²SCAN+rVV10": [0.0, 0.0, 0.0], "optB88-vdW": [0.0, 0.0, 0.0], "RPBE": [0.0, 0.0, 0.0], "range": [0.0, 0.0, 0.0], "range_without_RPBE": [0.0, 0.0, 0.0]}}}, "in_rev-vdW-DF2": {"apart": {"Ir(hfac)(CO)2*": "Ir to 4 Al; O to 2 Al (×2)"}, "along_the_path": {"before": {"eV_against_the_top_on_the_structures_mesh": -0.19, "parting_Ir1–C10_Å": 2.32, "bonded": "Ir to 4 Al; O to 2 Al (×2)"}, "top": {"eV_against_the_top_on_the_structures_mesh": 0.0, "parting_Ir1–C10_Å": 2.35, "bonded": "Ir to 4 Al; O to 2 Al (×2); F to 1 Al"}, "after": {"eV_against_the_top_on_the_structures_mesh": -1.91, "parting_Ir1–C10_Å": 3.82, "bonded": "Ir to 4 Al; O to 2 Al (×2); F to 2 Al"}}, "at_the_top": {"bonds_to_the_slab_Å": {"Ir1–Al(l)": [2.61, 2.64, 2.66, 2.78], "O6–Al(l)": [1.88, 1.95], "O11–Al(l)": [1.85, 1.89], "F17–Al(l)": [1.95]}, "own_bonds_Å": {"Ir1–C2": 1.91, "C2–O3": 1.16, "Ir1–C4": 1.91, "C4–O5": 1.16, "O6–C7": 1.38, "C7–C8": 1.36, "Ir1–C10": 2.35, "C8–C10": 1.46, "C10–O11": 1.46, "C10–C12": 1.53, "C12–F13": 1.37, "C12–F14": 1.35, "C12–F15": 1.35, "C7–C16": 1.46, "C16–F17": 1.7, "C16–F18": 1.32, "C16–F19": 1.31}, "bader_charge_e": -4.21, "bader_charges_e": {"Ir1": -1.27, "C2": 0.9, "O3": -1.12, "C4": 0.89, "O5": -1.11, "O6": -1.43, "C7": 0.52, "C8": 0.03, "C10": 0.32, "O11": -1.42, "C12": 1.73, "F13": -0.62, "F14": -0.65, "F15": -0.63, "C16": 1.52, "F17": -0.72, "F18": -0.62, "F19": -0.62}, "work_function_eV": {"the_layer_alone": 4.57, "with_it": 4.52}, "wavenumbers_cm-1": "292i 41 50 52 57 65 76 80 83 85 95 99 115 128 144 157 187 226 260 266 290 334 350 365 395 409 428 450 452 463 476 483 496 520 544 574 592 613 657 676 729 777 832 853 923 1048 1060 1099 1134 1181 1241 1301 1345 1581 1960 1985 3100", "structure_Å": "Ir1 0.00 0.00 3.75; C2 -1.17 1.11 4.77; O3 -1.86 1.77 5.42; C4 0.08 -1.59 4.81; O5 0.07 -2.52 5.50; O6 2.84 3.78 3.19; C7 2.16 3.57 4.38; C8 1.76 2.38 4.89; H9 1.25 2.40 5.86; C10 2.02 1.05 4.33; O11 2.87 1.11 3.14; C12 2.78 0.19 5.33; F13 3.98 0.75 5.65; F14 3.05 -1.05 4.86; F15 2.09 0.05 6.49; C16 1.92 4.84 5.03; F17 1.46 5.81 3.71; F18 2.96 5.56 5.42; F19 0.93 4.95 5.88; Al(l) 0.51 -2.07 1.97; Al(l) -0.48 1.88 1.94; Al(l) 1.87 0.17 1.90; Al(l) -1.87 -0.55 2.02; Al(l) 2.04 5.09 2.00; Al(l) 3.43 2.48 1.97"}}, "notes": ["Ir(hfac)(CO)2* is bound differently on the clean face (Ir to 3 Ir; C to 1 Ir (×4)), so the two faces' values are of unlike states.", "On the clean face, the reactants are still whole on both sides of the saddle, so it only changes how they're bound.", "Past the top further bonds part, to give Ir(CO)2* + CF2C(O)CHC(CF3)O* + F*, so the path doesn't end at the equation's products."], "doubts": ["Some of these results are doubtful; see the notes after them."], "notes_on_the_results": {"doubts": ["Ir(hfac)(CO)2* moves an atom of the slab or the layer by 1.15 Å, so it doesn't simply lie on the face as that was cut.", "On PET-MAD 33 of 112 starts of Ir(hfac)(CO)2* broke up, so it may split as it lands. Its state is only the lowest that stayed whole.", "The top moves an atom of the slab or the layer by 1.15 Å, so it doesn't simply lie on the face as that was cut."]}, "run_times": ["a search for a fragment's layers with the learned potential PET-MAD (181 atoms): 2,520 s on 16 vCPUs (AMD EPYC).", "anneals by molecular dynamics, and relaxations with a learned potential, and not DFT (168 atoms): 87 s on one shared H100.", "relaxations with a learned potential, and not DFT (168 atoms): 2 s on one shared H100.", "rev-vdW-DF2 relaxation of a slab in our DFT code, 5 runs (168 atoms): 169 to 538 s each on 16 vCPUs (AMD EPYC, Intel Xeon).", "a run of our DFT code that needed more memory, 3 runs (168 to 187 atoms): 256 to 335 s each on 16 vCPUs (AMD EPYC).", "rev-vdW-DF2 single point on a slab in our DFT code, with a search for lower electronic states, 3 runs (168 to 187 atoms): 1,373 to 3,205 s each on 32 vCPUs (Intel Xeon).", "a search for a fragment's poses with the learned potential PET-MAD (187 atoms): 6,046 s on 16 vCPUs (Intel Xeon).", "a search for a step's saddles with the learned potential PET-MAD (187 atoms): 5,707 s on 16 vCPUs (AMD EPYC).", "rev-vdW-DF2 search for a saddle and its ends in our DFT code, with the learned potential PET-MAD choosing the steps (187 atoms): 4,924 s on 16 vCPUs (AMD EPYC).", "r²SCAN+rVV10 single point on a slab in our DFT code, with a search for lower electronic states, 2 runs (168 to 187 atoms): 1,509 to 2,862 s each on 16 vCPUs (Intel Xeon).", "optB88-vdW single point on a slab in our DFT code, with a search for lower electronic states, 2 runs (168 to 187 atoms): 177 to 959 s each on 16 vCPUs (AMD EPYC, Intel Xeon).", "RPBE single point on a slab in our DFT code, with a search for lower electronic states, 2 runs (168 to 187 atoms): 310 to 857 s each on 16 vCPUs (Intel Xeon).", "rev-vdW-DF2 single point on a slab in our DFT code, with a search for lower electronic states (168 atoms): 373 s on 16 vCPUs (Intel Xeon).", "rev-vdW-DF2 force constants of an adsorbate by finite differences in our DFT code, 4 runs (187 atoms): 1,965 to 4,455 s each on 16 vCPUs (AMD EPYC, Intel Xeon)."]}